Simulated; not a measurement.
{"property": "core-level binding energies and their shifts (XPS)", "surface": "bare 4H-SiC(11-20)", "species": "HfCl4 (hafnium tetrachloride), adsorbed whole. Its Hf is bonded to 1 C of the surface; 2 of its Cl are each bonded to 1 Si of the surface.", "structure_from": "r²SCAN+rVV10 in our DFT code relaxed it, after a search with a learned potential. It's the lowest structure found in which the adsorbate stays whole, and its reactions, which may lead lower, weren't searched for. In that functional it lies at -3.04 eV from the clean slab and the free adsorbate.", "series": ["Core levels after adsorption of the compounds MCl4 on bare 4H-SiC(11-20), changing the central atom M", "Core levels after adsorption of HfCl4 on the bare nonpolar faces of hexagonal semiconductors, changing the compound"], "slab": "The slab was cut from the bulk crystal, with 7 atomic layers and a bare, relaxed back. The lowest 3 are held. The best arrangements from annealing with the learned potential PET-MAD-S were at most 0.01 eV lower in DFT. Here its cell has 56 Si, 56 C, Hf and 4 Cl in all, on 1.07 nm², which makes 0.93 of the added species per nm².", "definition": "A binding energy is the energy that takes one electron out of that atom's core shell, with the other electrons relaxed and the nuclei held, as in the main line of an X-ray photoelectron spectrum (XPS). It counts from the clean face's vacuum level, with the substrate's own lines held where they are on the clean face, as spectra are aligned in practice. A measured spectrum counts from the sample's Fermi level, and so lies several eV lower, so it's the distances between the lines here, the substrate's included, that compare with one. A shift is this line less the other, so that a positive one is a higher binding energy. Its initial-state part is the change in the depth of the shell's Kohn–Sham level without a hole, and its final-state part is the rest, which is negative where the hole is better screened. Satellites, multiplets and vibrations are left out.", "method": "Plane-wave PAW DFT in VASP 6.6.1, in r²SCAN, HSE06 and PBEsol, all on that one structure, with a cutoff of 450 eV, real-space projectors, Gaussian smearing of 0.05 eV, a shifted 2×2 mesh, and the Coulomb kernel cut off across the vacuum. The PAW files are Si_GW, C, Hf_sv_GW and Cl_GW. Each energy is the difference of two self-consistent total energies, with and without the hole (ΔSCF). The hole is spherical and has no spin, and the rest of the core is frozen. The runs have no spin. The electron leaves the slab. Our own classical correction turns the thin slab, with a hole in every cell, into a thick solid with one hole. It treats the hole as a charge in a layered dielectric (after Komsa and Pasquarello, Phys. Rev. Lett. 110, 095505, 2013), whose permittivity is the slab's own answer to a field in r²SCAN. With a hole the bands' fillings are held, with few or no empty bands, so VASP's warnings of too few bands and of their order are expected. The energy is minimised until a step gains under 3 meV, or for at most 16 steps (twice, if those still gain over 30), in PBEsol from the ground state's orbitals, and then in each other functional from the last one's. That aims at the state which grows out of the ground state, though where the hole pulls an empty level down, electrons can drift into it. HSE06 took one point of that mesh, plus r²SCAN's change from there to the whole mesh. Charges are Bader's, from critic2, and count the hole's own. They're only a rough guide to a shift, since a hole makes its atom's basin swell, and the border between two atoms of one element moves easily. So a species' gain of Bader electrons overstates what the hole draws from the slab, most of all where its atom is bonded to the surface. A bond here is a distance within about 0.4 Å of the sum of two covalent radii.", "scale": "The calculation gives only differences, so each functional is made to match one measured line of each element, which no shift depends on: Hf 4f7/2 at 14.2 eV from the Fermi level in hafnium (as given by the X-Ray Data Booklet), with HSE06 made to match r²SCAN on HfCl4 gas instead; Cl 2p3/2 at 207.39 eV in HCl gas (as given by Beach, 1985); Si 2p3/2 at 107.1 eV in SiH4 gas (our estimate from the 107.3 eV that Ozaki et al., 2016 give for Si 2p, which we take for the doublet's centre); C 1s at 290.84 eV in CH4 gas (as given by Wang and Chong, 2025). ", "known_errors": "Our lab check was on bare and ended faces of Si, Ge, diamond and SiC, small organic molecules on Si and Ge, and bare III–V faces. r²SCAN missed 31 measured shifts between two lines of one element in one sample by 0.12 eV on average, or 25% of their mean size (HSE06 by 0.12 eV and PBEsol by 0.14 eV), and by 0.6 at most, and had the right sign in 24 of the 25 of 0.2 eV or more. It missed 6 distances between lines of unlike elements by 0.17 eV on average, or 0.06% (HSE06 by 0.16 eV and PBEsol by 0.24 eV), and by 0.3 at most. In a change of those from one species or surface to another it missed by 0.23 eV, or 25% of the changes' mean size. That met our own marks. It had no case like this one, with such a species on this sort of substrate, so these values' errors may be larger. A transition metal's own line in a compound is less sure: r²SCAN missed 6 measured shifts of Ti, Cr, Fe and Co between gases by 0.45 eV on average, or 18% (HSE06 by 0.30 eV). The scale of Hf is set in a metallic crystal, and carries over to other materials less well. On such scales r²SCAN's binding energies of gases were off from measurements by -0.1 to +0.1 eV for Sn, -1.2 to -0.3 eV for Ti, -1.1 to -0.3 eV for Cr, +0.3 to +0.4 eV for Fe and +0.2 to +0.9 eV for Co (at most 0.3%), and no other element was tested. A distance between such a line and another element's has that error too, and shifts between like compounds should be surer. On the molecules by which we chose the PAW files, r²SCAN's shifts differed on average from those of all-electron PySCF, whose whole core relaxes, by 0.04 eV for Hf (2%; 3 molecules; 0.25 eV in the final-state part alone), 0.09 eV for Cl (3%; 7 molecules; 0.03 eV in the final-state part alone), 0.18 eV for Si (7%; 6 molecules; 0.11 eV in the final-state part alone) and 0.05 eV for C (1%; 10 molecules; 0.03 eV in the final-state part alone). In tests on a few insulators and semiconductors, a line moved by 0.03 eV on average and 0.16 at most with the holes twice as far apart, at the same coverage (21 holes, in PBEsol); by 0.03 eV on average and 0.10 at most with a thicker slab (9 holes, in PBEsol); by 0.01 eV on average and 0.08 at most with a finer k-mesh (15 holes, in PBEsol); by 0.03 eV on average and 0.13 at most with a cutoff of 600 eV and exact projectors (9 holes, in r²SCAN). Between our thin slabs of one compound, the distance of the substrate's own lines from each other varies by up to about 0.4 eV (0.7 in SrTiO₃). No shift of a surface species from a free molecule was checked against measurements, and such a one also has the error of the face's vacuum level. The lines are for this coverage, and include the field of the species in the other cells. In three PBEsol tests outside metals, a quarter of the coverage moved a line by 0.14 to 0.37 eV, or 14 to 27% of the species' change to the vacuum level. A line also depends on its structure: bonds 0.02 Å shorter moved one molecule's Hf 4f by 0.22 eV.", "substrate": {"about": "Its own lines are of a hole on one atom near the clean slab's middle, which is only 5 Å under its outermost atoms, moved by their initial-state shifts to the mean of that element's atoms there.", "binding_energy_eV": {"Si 2p3/2": {"r²SCAN": 105.53, "HSE06": 105.56, "PBEsol": 105.57}, "C 1s": {"r²SCAN": 287.81, "HSE06": 287.9, "PBEsol": 288.1}}, "standard_deviation_of_those_atoms'_levels_in_r²SCAN_eV": {"Si": 0.1, "C": 0.08}, "electronic_permittivity_in_the_slab's_middle_in_r²SCAN": 7.4, "change_of_the_vacuum_level_from_the_clean_face's_in_r²SCAN_eV": -0.12}, "lines": [{"line": "Hf 4f7/2", "atom": "Hf1", "which_is": "Hf in HfCl4, bonded to 4 Cl, and to C of the surface", "atoms_like_it_with_itself": 1, "bond_lengths_ang": {"Cl": [2.32, 2.33, 2.51, 2.59], "surface C": [2.17]}, "height_over_the_clean_face's_outermost_heavy_atom_ang": 2.1, "rerun": "So r²SCAN and HSE06 were run again from r²SCAN's own ground state, which stops sooner, with less of that transfer, and those are the values here. Where a transfer is real, the first value may be the better one. PBEsol's correction for the images takes the new dipole too. At first r²SCAN gave 22.48 eV.", "doubt": "Its energy was slow to settle, probably as electrons drifted into a level that the hole pulls down. So every functional's value may include some or all of that transfer, and a measured line may be split, or lie higher. ", "binding_energy_eV": {"r²SCAN": 22.63, "HSE06": 22.64, "PBEsol": 22.2}, "shifts": [{"from": "free HfCl4's Hf bonded to 4 Cl", "eV": {"r²SCAN": -1.64, "HSE06": -1.63, "PBEsol": -1.69}, "initial-state_part_in_r²SCAN_eV": 0.25, "final-state_part_in_r²SCAN_eV": -1.89}], "in_r²SCAN": {"bader_charge_without_and_with_the_hole_e": [2.3, 2.22], "species'_gain_of_bader_electrons_with_the_hole": 0.55, "correction_for_the_hole's_images_already_included_eV": 3.21}}, {"line": "Cl 2p3/2", "atom": "Cl2", "which_is": "Cl in HfCl4, bonded to Hf, and to Si of the surface", "atoms_like_it_with_itself": 2, "bond_lengths_ang": {"Hf": [2.59], "surface Si": [2.21]}, "height_over_the_clean_face's_outermost_heavy_atom_ang": 2.0, "binding_energy_eV": {"r²SCAN": 205.29, "HSE06": 205.29, "PBEsol": 205.25}, "shifts": [{"from": "free HfCl4's Cl bonded to Hf", "eV": {"r²SCAN": -0.84, "HSE06": -0.86, "PBEsol": -0.89}, "initial-state_part_in_r²SCAN_eV": 0.91, "final-state_part_in_r²SCAN_eV": -1.75}], "in_r²SCAN": {"bader_charge_without_and_with_the_hole_e": [-0.71, -0.03], "species'_gain_of_bader_electrons_with_the_hole": 0.22, "correction_for_the_hole's_images_already_included_eV": 3.19}}, {"line": "Cl 2p3/2", "atom": "Cl3", "which_is": "Cl in HfCl4, bonded to Hf", "atoms_like_it_with_itself": 1, "bond_lengths_ang": {"Hf": [2.33]}, "height_over_the_clean_face's_outermost_heavy_atom_ang": 3.7, "binding_energy_eV": {"r²SCAN": 204.52, "HSE06": 204.55, "PBEsol": 204.51}, "shifts": [{"from": "free HfCl4's Cl bonded to Hf", "eV": {"r²SCAN": -1.61, "HSE06": -1.6, "PBEsol": -1.62}, "initial-state_part_in_r²SCAN_eV": -0.1, "final-state_part_in_r²SCAN_eV": -1.51}], "in_r²SCAN": {"bader_charge_without_and_with_the_hole_e": [-0.59, 0.09], "species'_gain_of_bader_electrons_with_the_hole": 0.3, "correction_for_the_hole's_images_already_included_eV": 3.52}}, {"line": "Cl 2p3/2", "atom": "Cl4", "which_is": "Cl in HfCl4, bonded to Hf", "atoms_like_it_with_itself": 1, "bond_lengths_ang": {"Hf": [2.32]}, "height_over_the_clean_face's_outermost_heavy_atom_ang": 2.8, "binding_energy_eV": {"r²SCAN": 204.78, "HSE06": 204.8, "PBEsol": 204.76}, "shifts": [{"from": "free HfCl4's Cl bonded to Hf", "eV": {"r²SCAN": -1.35, "HSE06": -1.35, "PBEsol": -1.38}, "initial-state_part_in_r²SCAN_eV": 0.25, "final-state_part_in_r²SCAN_eV": -1.6}], "in_r²SCAN": {"bader_charge_without_and_with_the_hole_e": [-0.59, 0.08], "species'_gain_of_bader_electrons_with_the_hole": 0.26, "correction_for_the_hole's_images_already_included_eV": 3.38}}, {"line": "Si 2p3/2", "atom": "Si5", "which_is": "surface Si bonded to 3 C, and to Cl of the species", "atoms_like_it_with_itself": 1, "bond_lengths_ang": {"C": [1.78, 1.8, 1.89], "species Cl": [2.26]}, "height_over_the_clean_face's_outermost_heavy_atom_ang": -0.1, "binding_energy_eV": {"r²SCAN": 105.89, "HSE06": 105.96, "PBEsol": 105.87}, "shifts": [{"from": "the substrate's own line", "eV": {"r²SCAN": 0.35, "HSE06": 0.4, "PBEsol": 0.3}, "initial-state_part_in_r²SCAN_eV": 0.24, "final-state_part_in_r²SCAN_eV": 0.11}], "in_r²SCAN": {"bader_charge_without_and_with_the_hole_e": [2.75, 1.92], "correction_for_the_hole's_images_already_included_eV": 2.97}}, {"line": "Si 2p3/2", "atom": "Si6", "which_is": "surface Si bonded to 3 C, and to Cl of the species", "atoms_like_it_with_itself": 1, "bond_lengths_ang": {"C": [1.78, 1.86, 1.87], "species Cl": [2.21]}, "height_over_the_clean_face's_outermost_heavy_atom_ang": -0.1, "binding_energy_eV": {"r²SCAN": 106.26, "HSE06": 106.33, "PBEsol": 106.23}, "shifts": [{"from": "the substrate's own line", "eV": {"r²SCAN": 0.73, "HSE06": 0.77, "PBEsol": 0.66}, "initial-state_part_in_r²SCAN_eV": 0.61, "final-state_part_in_r²SCAN_eV": 0.12}], "in_r²SCAN": {"bader_charge_without_and_with_the_hole_e": [2.75, 1.8], "correction_for_the_hole's_images_already_included_eV": 3.0}}, {"line": "C 1s", "atom": "C7", "which_is": "surface C bonded to 3 Si, and to Hf of the species", "atoms_like_it_with_itself": 1, "bond_lengths_ang": {"Si": [1.84, 1.87, 1.92], "species Hf": [2.17]}, "height_over_the_clean_face's_outermost_heavy_atom_ang": 0.0, "binding_energy_eV": {"r²SCAN": 288.18, "HSE06": 288.31, "PBEsol": 288.43}, "shifts": [{"from": "the substrate's own line", "eV": {"r²SCAN": 0.37, "HSE06": 0.41, "PBEsol": 0.33}, "initial-state_part_in_r²SCAN_eV": 0.39, "final-state_part_in_r²SCAN_eV": -0.02}], "in_r²SCAN": {"bader_charge_without_and_with_the_hole_e": [-2.56, -2.27], "correction_for_the_hole's_images_already_included_eV": 3.04}}], "agreement_of_the_functionals": {"shifts_whose_sign_they_agree_on": 7, "shifts_whose_sign_they_disagree_on": 0, "their_mean_span": "0.07 eV, or 7% of the shifts' mean size"}, "clean_face's_top_atoms'_binding_energies_in_r²SCAN_eV": ["C bonded to 3 Si, 0.0 Å deep: 287.25", "Si bonded to 3 C, 0.3 Å deep: 105.29", "Si bonded to 4 C, 1.5 Å deep: 105.42", "C bonded to 4 Si, 1.5 Å deep: 287.97"], "structure": {"about": "In Å, with z along the outward normal. The atoms with lines are numbered, and the rest of the species and the slab's nearest atoms follow.", "cell_ang": [[10.652, 0.0, 0.0], [0.0, 10.068, 0.0], [0.0, 0.0, 23.0]], "atoms": ["Hf1 0.00 0.00 0.00", "Cl2 1.01 2.37 -0.18", "Cl3 1.68 -0.49 1.53", "Cl4 -2.16 0.49 0.69", "Si5 0.44 -3.10 -2.22", "Si6 0.26 2.04 -2.23", "C7 0.36 0.18 -2.13", "Cl -0.52 -2.44 -0.29", "C 0.34 -4.88 -2.15", "C -1.40 2.70 -2.25", "C 2.07 -2.32 -2.26", "Si 2.00 -0.60 -2.43", "C 1.24 2.66 -3.68", "C -0.55 -2.38 -3.66", "Si -0.55 -0.51 -3.67", "Si -1.25 4.44 -2.40", "Si 1.22 -5.51 -3.64", "Si -2.32 2.05 -3.67", "Si 3.01 -3.00 -3.68", "Si 0.33 2.03 -5.23", "Si 0.35 -3.02 -5.23", "C -2.30 0.16 -3.69", "C 0.34 0.14 -5.22", "Si 3.00 2.05 -3.68", "Si -2.31 -3.00 -3.67", "C 3.03 0.17 -3.72", "C -3.26 -2.31 -2.25", "C 2.98 -4.87 -3.70", "Si -3.41 -0.58 -2.41", "C 0.35 -4.90 -5.24", "C -1.44 2.65 -5.25", "C 2.13 -2.39 -5.25"]}, "run_times": ["the ground state of a slab in VASP, in PBEsol and then r²SCAN, with its answer to a field (117 atoms): 624 s on 16 vCPUs (Intel Xeon).", "the ground state of a slab in VASP, in PBEsol and then r²SCAN and then HSE06 (117 atoms): 1,281 s on 16 vCPUs (Intel Xeon).", "a core hole of a slab in VASP, in PBEsol and then r²SCAN, 7 runs (117 atoms): 270 to 723 s each on 16 vCPUs (AMD EPYC, Intel Xeon).", "a core hole of a slab in VASP, in PBEsol and then r²SCAN and then HSE06, 7 runs (117 atoms): 634 to 1,389 s each on 16 vCPUs (AMD EPYC, Intel Xeon).", "a core hole of a slab in VASP, in r²SCAN (117 atoms): 495 s on 16 vCPUs (Intel Xeon).", "a core hole of a slab in VASP, in r²SCAN and then HSE06 (117 atoms): 847 s on 16 vCPUs (Intel Xeon)."]}